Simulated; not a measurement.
{"formula": "RbLi2SbI6", "space_group": "R-3", "property": "refractive index and optical absorption", "method": {"name": "r²SCAN with spin–orbit coupling, by independent particles, with the shift that would give HSE06's gap without the coupling, and without excitons, local fields or phonons", "program": "dft", "known_error": "In our tests it missed 15 measured gaps of compounds of Tl, Pb or Bi by 0.4 eV on average, mostly too low, and eight refractive indices were 4% too high."}, "notes": ["Each transition is smeared by 0.1 eV, which limits how well an onset is placed.", "The onsets share the error of HSE06's gap. In our tests on 31 oxides and halides of Zn, Cd, Ga, In, Ge, Sn or Sb, HSE06's gap was nearly always narrower than the measured one, by 0.55 eV on average.", "The remaining notes are on the crystal's structure and ground state.", "The gap of a halide in r²SCAN+rVV10 is typically 25 to 35% too narrow, by our tests.", "With spin–orbit coupling a gap in r²SCAN+rVV10 is usually too narrow, so it needn't be nearer the real one than the gap without."], "structure": {"cell": {"a": 7.439, "c": 25.842}, "sites": [["Rb", "3a", 0, 0, 0], ["Li", "6c", 0, 0, 0.1669], ["Sb", "3b", 0, 0, 0.5], ["I", "18f", -0.002, 0.3252, 0.7673]], "relaxed_in": "r²SCAN+rVV10", "starting_structure": "a calculated one from the Alexandria database"}, "values": {"refractive_index_at_long_wavelengths": 2.16, "electronic_permittivity": 4.68, "refractive_index_at_589_nm": 2.37, "refractive_index_at_589_nm_by_polarisation": {"across c": 2.41, "along c": 2.29}, "birefringence_at_long_wavelengths": 0.081, "birefringence_at_589_nm": 0.127, "abbe_number": 5.9, "onset_of_direct_absorption_at_1_per_μm_eV": 3.06, "onset_above_band_gap_eV": 0.11, "onset_of_direct_absorption_at_10_per_μm_eV": 3.06, "direct_absorption_at_589_nm_per_μm": 0, "efficiency_of_an_ideal_solar_cell_0.5_μm_thick_by_direct_absorption_percent": 3.7}, "ground_state": {"method": "r²SCAN+rVV10", "program": "dft", "energy_above_hull_meV_per_atom": 33, "magnetic_order": "none"}, "notes_on_the_results": {"notes": ["Every transition is moved up by 0.41 eV, which without the coupling would make the least direct gap 3.36 eV, as in HSE06. The coupling narrows r²SCAN's least direct gap by 0.30 eV, to 2.66 eV, which the shift makes 3.06 eV. It narrows r²SCAN's band gap by 0.33 eV, and the same change turns the 3.28 eV in HSE06 into 2.95 eV.", "Up to 10 eV, the mean ε₂, smoothed by 0.1 eV, has peaks of 7.2 at 3.6 eV, 5.7 at 4.5 eV and 5.9 at 7.7 eV.", "Sunlight (AM1.5G) offers 2.1 mA/cm² above the band gap of 2.95 eV, of which a film 500 nm thick on a mirror, with no reflection at its front, absorbs 1.5 by direct transitions. With only the radiative loss of a perfect absorber with that gap, a film's efficiency would be 3.7%.", "Without the coupling, by the same functional and shift, absorption would reach 1 per μm at 3.36 eV, which is 0.08 eV above its band gap of 3.28 eV; the index at 589 nm would be 2.33; the Abbe number would be 7.4; a film's efficiency would be 1.9%."]}, "run_times": {"this_property": ["r²SCAN single point, 2 runs (10 atoms): 9 s (25 k-points) and 11 s (100 k-points) on 4 vCPUs (Intel Xeon).", "r²SCAN single point with band energies, 2 runs (10 atoms, 25 k-points): 16 s (bands at 15 k-points) and 30 s (bands at 51 k-points) on 4 vCPUs (Intel Xeon).", "r²SCAN single point with band energies (10 atoms, 25 k-points, bands at 55 k-points): 8 s on 16 vCPUs (Intel Xeon).", "HSE06 single point with band energies (10 atoms, 25 k-points, bands at 5 k-points): 42 s on 16 vCPUs (Intel Xeon).", "r²SCAN+SOC single point with band energies (10 atoms, 25 k-points, with a search for the band edges over many further k-points): 13 s on 16 vCPUs (Intel Xeon).", "r²SCAN+SOC single point with independent-particle optics (10 atoms, 36 k-points, 972-point k-mesh for the optics, 270 bands): 9.2 min on 16 vCPUs (Intel Xeon).", "r²SCAN single point with independent-particle optics (10 atoms, 36 k-points, 972-point k-mesh for the optics, 135 bands): 54 s on 16 vCPUs (Intel Xeon).", "r²SCAN single point with independent-particle optics (10 atoms, 50 k-points, 135 bands, k·p interpolation between the k-points): 78 s on 4 vCPUs (Intel Xeon).", "Together these used 3.1 vCPU-hours."]}}